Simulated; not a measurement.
{"material": "amorphous Sr₀.₉Ta₀.₁O₁.₁₅ on 4H-SiC", "family": "amorphous insulators on GaN and silicon carbide", "design": {"channel": "4H-SiC", "host": "Sr", "guest": "Ta", "share": 0.1, "nitrogen": 0}, "what": "one cell of amorphous Sr₀.₉Ta₀.₁O₁.₁₅", "formula": "Sr41Ta4O51", "method": "Quenched from the melt with the learned potential PET-MAD, which also gave the vibrations, and relaxed with its cell in r²SCAN (our DFT code). The gap with vibrations is from one snapshot, so its difference from the gap at rest is noisy. A gap is at Γ. It passes over one filled level for every 20 anions, and up to as many empty ones that are spread over fewer than ten atoms. Our DFT code is version 0.2.0, and VASP is version 6.6.1, in our patched build r10. PET-MAD gives forces in two ways, as the gradient of its energy and by a quicker direct prediction, which needn't agree with it. This cell was quenched with the gradient, and the glasses in the method's own check against measurements with the direct forces. The optical permittivity is from r²SCAN in VASP.", "check_against_measurements": {"summary": "Barriers for holes were compared with 18 photoemission values from three groups, mostly of simple oxides on GaN. A change of insulator within one group's values was 0.63 eV off, against 1.03 eV for predicting no change, but among the metal oxides alone it was hardly better than predicting no change. Barriers for electrons failed the same check (1.6 eV off, no better than no change), and oxynitrides, the interface's own dipole and the other properties are unchecked.", "properties": {"barrier for holes": {"bar": "missed, with an error in a change of 0.63 eV, where 0.5 was allowed and predicting no change gives 1.03", "least_change_taken_as_resolved": "0.65 eV"}}, "failed": {"barrier for electrons": "an error in a change of 1.63 eV, against a bar of 0.50 and 1.60 for predicting no change"}}, "known_limit": "Against 12 measured cases on GaN and SiC, ten of this method's conduction edges were within about 0.8 eV, as often high as low. MgO's was about 3 eV too low, and that of an oxide of Al and Ti 1.5 eV too high. So a change in the barrier for electrons between insulators was no better than predicting none.", "caveats": ["By our own rule, a cell is partly crystallised if its cations' strongest Bragg peak is over half a perfect crystal's. Glassy ones have 0.15 to 0.4 of it, and some lie between.", "The hybrid's gaps of these glasses can miss those of real films by about 2 eV either way. Silica's is 9.9 eV against a measured 8.9 (Afanas'ev and Stesmans, 2000), and MgO's barriers on GaN are 2.3 eV for holes and 0.1 for electrons, against a measured 1.2 and 2.8 (Supardan and colleagues, 2019)."], "quench_ps": 13.8, "partly_crystallised": false, "density_g_cm3": 4.616, "optical_permittivity_zz": 3.34, "gap_ev": {"r2scan": 2.542, "hse06": 3.499, "dielectric_dependent_pbe0": 4.639, "dielectric_dependent_pbe0_with_vibrations": 4.406}, "cations": {"Sr": {"anions_around": 5.122, "median_bond_angstrom": 2.502}, "Ta": {"anions_around": 5.5, "median_bond_angstrom": 1.992}}, "largest_force_left_ev_angstrom": 0.039, "structure_from_learned_potential": {"lattice_angstrom": [[12.34, 0.0, 0.0], [0.0, 12.34, 0.0], [0.0, 0.0, 12.34]], "sites_fractional": [["O", 0.7467, 0.0149, 0.3347], ["O", 0.7526, 0.235, 0.5296], ["Sr", 0.8293, 0.3583, 0.3926], ["Sr", 0.2518, 0.3646, 0.8738], ["O", 0.9797, 0.4637, 0.4891], ["Sr", 0.7226, 0.7534, 0.7373], ["Sr", 0.5254, 0.5458, 0.0262], ["O", 0.344, 0.2212, 0.9844], ["Sr", 0.814, 0.1349, 0.1923], ["Sr", 0.9354, 0.9252, 0.7941], ["O", 0.101, 0.2111, 0.0725], ["Sr", 0.5965, 0.8666, 0.3096], ["O", 0.6512, 0.5866, 0.6473], ["Sr", 0.0383, 0.8204, 0.553], ["Sr", 0.7215, 0.9271, 0.0841], ["O", 0.764, 0.5351, 0.4136], ["Sr", 0.0467, 0.5894, 0.8332], ["O", 0.5536, 0.1728, 0.7631], ["O", 0.1535, 0.4478, 0.7298], ["O", 0.0709, 0.9682, 0.6592], ["Sr", 0.1747, 0.5911, 0.0943], ["O", 0.3739, 0.6643, 0.0829], ["Sr", 0.7966, 0.4667, 0.8457], ["Sr", 0.7272, 0.9729, 0.5648], ["Sr", 0.8281, 0.6928, 0.9928], ["O", 0.4926, 0.7197, 0.3946], ["Sr", 0.5875, 0.3046, 0.6231], ["O", 0.8145, 0.0524, 0.7226], ["O", 0.3607, 0.1692, 0.5587], ["O", 0.9094, 0.3488, 0.9722], ["Sr", 0.5778, 0.5509, 0.466], ["O", 0.7524, 0.7742, 0.2018], ["Sr", 0.3768, 0.0674, 0.3957], ["Sr", 0.4368, 0.0507, 0.6861], ["Sr", 0.111, 0.5059, 0.3546], ["Sr", 0.2187, 0.0686, 0.9733], ["O", 0.437, 0.6778, 0.7059], ["Sr", 0.5038, 0.1293, 0.0983], ["O", 0.6208, 0.4136, 0.7845], ["O", 0.6882, 0.1306, 0.0358], ["Sr", 0.273, 0.2792, 0.1861], ["Sr", 0.5085, 0.2985, 0.8986], ["Sr", 0.3887, 0.6122, 0.2706], ["Sr", 0.741, 0.3381, 0.0771], ["O", 0.4189, 0.4764, 0.851], ["O", 0.2901, 0.9158, 0.5098], ["O", 0.4568, 0.4685, 0.6197], ["O", 0.3551, 0.9358, 0.8813], ["O", 0.2148, 0.1706, 0.343], ["O", 0.1136, 0.4177, 0.1865], ["O", 0.9175, 0.9787, 0.1559], ["O", 0.5444, 0.9847, 0.4697], ["O", 0.732, 0.5273, 0.0403], ["O", 0.5925, 0.635, 0.8599], ["Sr", 0.6747, 0.0434, 0.8442], ["Sr", 0.8466, 0.5872, 0.5797], ["O", 0.5811, 0.9034, 0.7065], ["O", 0.8407, 0.8031, 0.5717], ["Sr", 0.0835, 0.0763, 0.2408], ["O", 0.9336, 0.4222, 0.6947], ["O", 0.1933, 0.4518, 0.5189], ["O", 0.062, 0.2543, 0.5933], ["Ta", 0.5285, 0.3608, 0.2615], ["Sr", 0.4925, 0.8015, 0.8442], ["Sr", 0.3451, 0.3363, 0.4718], ["O", 0.0906, 0.9418, 0.9056], ["Ta", 0.0657, 0.4033, 0.6074], ["Ta", 0.5293, 0.5437, 0.7447], ["O", 0.464, 0.2066, 0.2702], ["O", 0.214, 0.9515, 0.1522], ["O", 0.9157, 0.3105, 0.1913], ["O", 0.8636, 0.6399, 0.8048], ["O", 0.1934, 0.6639, 0.2861], ["O", 0.5332, 0.3468, 0.0984], ["O", 0.5235, 0.9382, 0.1436], ["Sr", 0.7414, 0.5883, 0.2316], ["Sr", 0.0499, 0.8641, 0.0687], ["O", 0.1142, 0.4372, 0.9784], ["Sr", 0.8817, 0.2174, 0.6688], ["O", 0.0264, 0.6831, 0.0128], ["Sr", 0.2031, 0.8714, 0.7638], ["O", 0.5434, 0.3538, 0.4222], ["Sr", 0.1573, 0.0838, 0.5301], ["Sr", 0.8783, 0.8778, 0.3188], ["Sr", 0.2775, 0.5778, 0.6489], ["Sr", 0.6267, 0.1565, 0.3993], ["O", 0.758, 0.8626, 0.9081], ["O", 0.3731, 0.4135, 0.2832], ["O", 0.6813, 0.2965, 0.2616], ["O", 0.0565, 0.9329, 0.3832], ["Sr", 0.2182, 0.8469, 0.3354], ["Ta", 0.025, 0.3425, 0.0757], ["O", 0.5639, 0.5139, 0.247], ["Sr", 0.3662, 0.8567, 0.0721], ["Sr", 0.4577, 0.8208, 0.5521], ["O", 0.1326, 0.7045, 0.693]]}, "structure_after_r2scan": {"lattice_angstrom": [[12.312, -0.002, 0.113], [-0.002, 12.179, 0.587], [0.113, 0.587, 12.343]], "sites_fractional": [["O", 0.7394, 0.0308, 0.2545], ["O", 0.7348, 0.2117, 0.5196], ["Sr", 0.8346, 0.3497, 0.3949], ["Sr", 0.2812, 0.3501, 0.8587], ["O", 0.9666, 0.4825, 0.4808], ["Sr", 0.7222, 0.7641, 0.7404], ["Sr", 0.537, 0.5445, 0.0198], ["O", 0.3669, 0.2057, 0.9889], ["Sr", 0.8661, 0.1168, 0.1169], ["Sr", 0.9394, 0.9724, 0.8296], ["O", 0.1018, 0.2086, 0.0913], ["Sr", 0.5882, 0.8625, 0.3124], ["O", 0.6258, 0.6263, 0.6197], ["Sr", 0.0163, 0.8105, 0.5935], ["Sr", 0.7405, 0.8996, 0.1055], ["O", 0.743, 0.5149, 0.4218], ["Sr", 0.0467, 0.5464, 0.8236], ["O", 0.5408, 0.1604, 0.7684], ["O", 0.1544, 0.4204, 0.7146], ["O", 0.0726, 0.9476, 0.6948], ["Sr", 0.203, 0.5809, 0.0671], ["O", 0.3895, 0.6755, 0.0491], ["Sr", 0.781, 0.4833, 0.8481], ["Sr", 0.7104, 0.9996, 0.5895], ["Sr", 0.8741, 0.6911, 0.9736], ["O", 0.4422, 0.732, 0.3883], ["Sr", 0.5431, 0.2871, 0.606], ["O", 0.8, 0.0714, 0.7393], ["O", 0.3639, 0.1803, 0.577], ["O", 0.9276, 0.3861, 0.9742], ["Sr", 0.557, 0.5514, 0.4541], ["O", 0.7522, 0.7672, 0.254], ["Sr", 0.3917, 0.0799, 0.4227], ["Sr", 0.409, 0.0373, 0.7216], ["Sr", 0.0928, 0.5406, 0.3391], ["Sr", 0.217, 0.0694, 0.9901], ["O", 0.4208, 0.6654, 0.7134], ["Sr", 0.5329, 0.126, 0.1067], ["O", 0.6367, 0.4112, 0.7442], ["O", 0.7004, 0.1642, 0.0026], ["Sr", 0.292, 0.2623, 0.1685], ["Sr", 0.5435, 0.289, 0.8964], ["Sr", 0.3807, 0.6205, 0.2489], ["Sr", 0.75, 0.3464, 0.0899], ["O", 0.4418, 0.4621, 0.8536], ["O", 0.3086, 0.9267, 0.5265], ["O", 0.4507, 0.4706, 0.6167], ["O", 0.3382, 0.9213, 0.8901], ["O", 0.2239, 0.1741, 0.3545], ["O", 0.0702, 0.457, 0.1778], ["O", 0.947, 0.9507, 0.1773], ["O", 0.5652, 0.9823, 0.4563], ["O", 0.7446, 0.5422, 0.0405], ["O", 0.6063, 0.6206, 0.8416], ["Sr", 0.6582, 0.0273, 0.8612], ["Sr", 0.8209, 0.5917, 0.5671], ["O", 0.5671, 0.9004, 0.7259], ["O", 0.8193, 0.8242, 0.5573], ["Sr", 0.093, 0.0711, 0.2646], ["O", 0.9294, 0.4337, 0.6929], ["O", 0.1784, 0.4611, 0.4987], ["O", 0.0269, 0.2586, 0.5801], ["Ta", 0.5217, 0.371, 0.2553], ["Sr", 0.4638, 0.7682, 0.858], ["Sr", 0.3074, 0.3271, 0.4454], ["O", 0.0844, 0.9491, 0.9491], ["Ta", 0.0522, 0.405, 0.5969], ["Ta", 0.5299, 0.5414, 0.729], ["O", 0.4738, 0.2083, 0.2658], ["O", 0.2307, 0.9612, 0.1767], ["O", 0.9185, 0.2881, 0.1886], ["O", 0.8712, 0.645, 0.7921], ["O", 0.1921, 0.691, 0.2456], ["O", 0.5449, 0.3532, 0.0952], ["O", 0.5446, 0.9276, 0.1237], ["Sr", 0.7389, 0.5797, 0.2352], ["Sr", 0.0813, 0.8362, 0.1136], ["O", 0.1555, 0.4147, 0.9851], ["Sr", 0.8293, 0.2503, 0.6759], ["O", 0.0739, 0.6892, 0.9712], ["Sr", 0.1712, 0.826, 0.8267], ["O", 0.5066, 0.3603, 0.4129], ["Sr", 0.1517, 0.0633, 0.5486], ["Sr", 0.8669, 0.8905, 0.3519], ["Sr", 0.2727, 0.5733, 0.6283], ["Sr", 0.6492, 0.1508, 0.3622], ["O", 0.7841, 0.8617, 0.9192], ["O", 0.3611, 0.4189, 0.2456], ["O", 0.6795, 0.3374, 0.27], ["O", 0.0649, 0.9263, 0.4192], ["Sr", 0.2382, 0.8429, 0.3659], ["Ta", 0.0322, 0.3511, 0.0817], ["O", 0.5528, 0.5309, 0.2366], ["Sr", 0.3729, 0.8657, 0.081], ["Sr", 0.4703, 0.8155, 0.5649], ["O", 0.1329, 0.681, 0.6956]]}, "run_times": ["r²SCAN and HSE06 on the channel's crystal in our DFT code (8 atoms): 8 s on 16 vCPUs (Intel Xeon).", "melt and quench of the insulator on the channel with PET-MAD, 10 runs (272 atoms): 841 to 1,869 s each on 16 vCPUs (AMD EPYC, Intel Xeon).", "r²SCAN relaxation of the stack in our DFT code, 10 runs (368 atoms): 264 to 881 s each on 16 vCPUs (Intel Xeon).", "melt, quench and vibrations of the glass with PET-MAD, on its energy's gradient, 6 runs (96 atoms): 2,434 to 3,887 s each on 4 vCPUs (AMD EPYC).", "r²SCAN relaxation of the glass in our DFT code, 6 runs (96 atoms): 154 to 487 s each on 16 vCPUs (AMD EPYC, Intel Xeon).", "levels of the glass in our DFT code, once with HSE06 and twice with dielectric-dependent PBE0, 6 runs (96 atoms): 312 to 666 s each on 16 vCPUs (AMD EPYC, Intel Xeon)."]}